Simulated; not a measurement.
{"formula": "HgSb4S8", "space_group": "C2/c", "property": "the band gap in LAK, TASK, mTASK or HLE17, semilocal stand-ins for a hybrid", "method": {"name": "a meta-GGA made for gaps, starting from the crystal as relaxed in r²SCAN+rVV10", "program": "VASP 6.6.1", "settings": {"functional": "mTASK"}, "run_in": "mTASK", "in_general": "Each meta-GGA is self-consistent on the ground state's structure and magnetic order, without spin–orbit coupling. In our tests against measured gaps, mean errors for s–p semiconductors and wide-gap insulators were: TASK +0.1 and −0.5 eV, mTASK +0.4 and +0.5, LAK −0.2 and −2.4, HLE17 −0.3 and −1.7, and r²SCAN −0.6 and −2.5. All were low for oxides with empty d shells, and TASK averaged −0.7 in oxides and fluorides. VASP gives the levels, and our own scripts find the band edges. Any check in GPAW calls Libxc through a wrapper of our own for LAK and HLE17, and makes some of its PAW files afresh."}, "structure": {"cell": {"a": 21.714, "b": 3.926, "c": 30.305, "beta": 104.1}, "sites": [["Hg", "4a", 0, 0, 0], ["Hg", "4e", 0, 0.5022, 0.25], ["Sb", "8f", 0.0745, 0.0202, 0.8693], ["Sb", "8f", 0.0746, 0.4828, 0.1193], ["Sb", "8f", 0.2142, 0.4727, 0.0423], ["Sb", "8f", 0.2142, 0.0449, 0.7921], ["S", "8f", 0.0387, 0.0023, 0.672], ["S", "8f", 0.0387, 0.4982, 0.4221], ["S", "8f", 0.0924, -0.0022, 0.5596], ["S", "8f", 0.0923, 0.4999, 0.3096], ["S", "8f", 0.1822, 0.4846, 0.2286], ["S", "8f", 0.1823, 0.0059, 0.9787], ["S", "8f", 0.2225, 0.0103, 0.6486], ["S", "8f", 0.2224, 0.4933, 0.8986]], "relaxed_in": "r²SCAN+rVV10", "starting_structure": "a measured one from the Crystallography Open Database"}, "values": {"band_gap_in_mTASK_in_eV": 1.99, "excess_of_the_least_direct_gap_over_the_band_gap_in_mTASK_in_eV": 0.13}, "notes_on_the_results": {"notes": ["Band gap in mTASK, by VASP, on the structure that r²SCAN+rVV10 gave: 1.99 eV, indirect, from a point near k = (0.53, 0.23, 0.03) to the zone-boundary point k = (1, 0, 0). The least direct gap is 2.13 eV, at a point near k = (0.22, 0, −0.22). Here k is in the reciprocal axes of the conventional cell.", "Band gap in r²SCAN+rVV10 itself, by our DFT code in the ground state: 1.30 eV, indirect, from a point near k = (0.13, 0.22, 0.03) to a point near k = (0.42, 0, −0.36)."]}, "run_times": {"this_calculation": ["VASP, mTASK ground state and band-edge search (52 atoms, 12 k-points): 4.8 h on 16 vCPUs (AMD EPYC)."]}}